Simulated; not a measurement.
{"formula": "C4H2Ag2O4", "space_group": "P2_1/c", "property": "band gap under pressure", "method": {"name": "r²SCAN+rVV10, from cells of slightly less and more volume with the shape and atoms relaxed, at 0 K", "program": "dft", "known_error": "In our tests of r²SCAN on nine mostly stiff crystals without moments, the gap's dE/d ln V was on average 1.0 eV from the measured one and its dE/dP 7 meV per GPa, though a soft crystal's error per GPa can be many times that."}, "notes": ["The remaining notes are on the crystal's structure and ground state.", "r²SCAN+rVV10 puts Cu's and Ag's filled d levels too high, so such a compound's gap is typically 0.8 to 1.5 eV too narrow, and can close."], "structure": {"cell": {"a": 5.207, "b": 9.065, "c": 11.188, "beta": 103.1}, "sites": [["Ag", "4e", 0.015, 0.1718, 0.4932], ["Ag", "4e", 0.426, 0.1316, 0.1096], ["H", "4e", 0.0238, 0.6864, 0.3004], ["H", "4e", 0.3888, 0.1973, 0.3496], ["C", "4e", 0.0121, 0.0455, 0.8561], ["C", "4e", 0.0988, 0.0881, 0.2155], ["C", "4e", 0.326, 0.0924, 0.3047], ["C", "4e", 0.4863, 0.5375, 0.8605], ["O", "4e", 0.1386, 0.6528, 0.6386], ["O", "4e", 0.2518, 0.0379, 0.9129], ["O", "4e", 0.2682, 0.0302, 0.6337], ["O", "4e", 0.3732, 0.6403, 0.904]], "relaxed_in": "r²SCAN+rVV10", "starting_structure": "a measured one from the Crystallography Open Database"}, "values": {"gap_slope_with_pressure_meV_per_GPa": -58.1, "gap_slope_with_log_volume_eV": 2.14, "least_direct_gap_slope_with_log_volume_eV": 1.74, "hydrostatic_bulk_modulus_GPa": 36.9}, "ground_state": {"method": "r²SCAN+rVV10", "program": "dft", "energy_above_hull_meV_per_atom": 265, "band_gap_eV": 1.96, "magnetic_order": "none"}, "notes_on_the_results": {"notes": ["With 2% less and more volume (steps of 0.02 in ln V), and the shape and atoms relaxed, the pressure changes by +0.78 and −0.69 GPa, which is a bulk modulus of 36.9 GPa. Each 1% of volume changes a by 0.24%, b by 0.46% and c by 0.36%, and the angles too.", "The r²SCAN+rVV10 gap changes by −44 meV when squeezed and by +42 meV when stretched, so dE/d ln V is 2.14 eV and dE/dP is −58.1 meV per GPa.", "The least direct gap changes by −35 meV when squeezed and by +34 meV when stretched, so its dE/d ln V is 1.74 eV and its dE/dP is −47.1 meV per GPa."]}, "run_times": {"this_property": ["r²SCAN+rVV10 relaxation in a fixed cell, 9 runs (48 atoms, 72 k-points): from 31 s to 86 s (both of those: 4 steps) on 16 vCPUs, summing to 8.5 min.", "r²SCAN+rVV10 single point with band energies, 3 runs (48 atoms, 20 k-points, bands at 31 k-points): 10 to 14 s each on 16 vCPUs (AMD EPYC), summing to 35 s.", "Together these used 2.4 vCPU-hours."]}}